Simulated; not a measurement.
{"subject": "Segregation of Sc in place of Al to the coincidence interface of Al3Sc(111) with Si-terminated 3C-SiC(111)", "series": ["Guests in place of Al at the coincidence interface of Al3Sc(111) with Si-terminated 3C-SiC(111), in which the guest changes", "Sc in place of Al at the interfaces of Al3Sc (L12), in which the other material or the faces that meet changes"], "method": "Plane-wave PAW r²SCAN, at a cutoff of 390 eV, with no spin–orbit coupling, zero-point energy or entropy. The periodic cell has 200 sites and one guest for every 1.16 nm² of the interface, 11.6 Å from its images. Its size is fixed, and its second interface, whose atoms are held, is 14.0 Å away across the Al3Sc. The learned potential PET-MAD proposed forms at the interface from 54 starts. r²SCAN relaxed 6 of those forms, mostly the likeliest to be lowest. The perfect crystal, in a cell of 108 sites, was searched likewise. A guest beside a vacancy wasn't tried, and a large one may lie lower there. Nor was it tried on the sites of the SiC or inside that, where it may lie lower. Relaxations ran to 0.015 eV/Å, looser than the program's default, on 4 k-points with a Gaussian smearing of 0.25 eV. Each energy is a single point on 20 k-points, at a smearing of 0.15 eV, with a search for lower electronic states, extrapolated to no smearing. In those the program solves a few k-points and interpolates to the rest, which isn't its default, and the search's trials take a coarser mesh. The other cells' meshes are about as dense. The other methods are such single points on r²SCAN's lowest structures, scaled to their own volume of Al3Sc: PBEsol (390 eV, lengths × 0.9961) and RPBE (390 eV, lengths × 1.0128). Neighbours are an element's atoms up to 1.25 times as far as its nearest. A segregation energy is a form's energy less that of the guest's lowest form in the perfect crystal, so a negative one means that the interface binds it. Whether the guest would dissolve or precipitate isn't tested.", "known_errors": "In our tests on 6 cases at interfaces, twice the area moved the lowest segregation energy by 0.04 eV on average (8% of the mean size, and at most 0.11 eV), and the change in the work of separation by 0.07 eV on average (8% of the mean size, and at most 0.18 eV). Harder searches on other potentials found a form over 0.05 eV lower, in the bulk or at the interface, in none of 20 random cases, and on the faces in 4 of 20. None of those tests had a compound wire or SiO2. ", "lab_check": "Too few measurements could be compared to pass or fail our segregation energies at interfaces. Against the only one, a loosely measured enthalpy at Al's interface with Al₂O₃, r²SCAN bound the guest too weakly, by 57% of the measured size.", "clean_interface": {"method": "r²SCAN", "surface_cells_of_wire_and_partner": [4, 13], "angle_between_their_shortest_lattice_vectors_deg": 13.9, "wire_strain_percent": 0, "partner_principal_strains_percent": [4.1, 4.1], "wire_thickness_A": 14.0, "partner_thickness_A": 10.4, "wire_atoms_in_a_full_layer": 16, "wire_atoms_added_at_the_interface": 0, "wires_outer_layers": [{"atoms": 16, "spacing_from_the_partners_first_layer_A": 2.46}], "pairs_across_the_interface": {"Al-C": {"shortest_A": 3.12}, "Al-Si": {"shortest_A": 2.53, "within_2.78_A": {"pairs_per_nm2": 7.8, "mean_A": 2.61}}, "Sc-C": {"shortest_A": 3.06}, "Sc-Si": {"shortest_A": 2.69, "within_3.37_A": {"pairs_per_nm2": 6.1, "mean_A": 2.88}}}, "work_of_separation_J_m2": 2.43, "work_of_parting_one_layer_within_the_wire_J_m2": 2.27, "found_by": "learned potentials' searches over translations and the number of the wire's formula units, with the lowest forms relaxed in r²SCAN. The orientation and termination were chosen, and the interface was kept sharp."}, "in_the_perfect_crystal": [{"form": "in place of Al", "r²SCAN": {"site_without_the_guest": {"neighbours": "4 Sc at a mean 2.89 Å and 8 Al at a mean 2.89 Å", "Voronoi_volume_A3": 17.1}, "guest_to_neighbours_A": {"Al": [2.9, 2.9, 2.9, 2.9, 2.91, 2.91, 2.91, 2.91], "Sc": [2.97, 2.97, 2.97, 2.97]}, "guest_Voronoi_volume_A3": 17.7, "largest_move_of_the_host_A": 0.08, "guest_Bader_charge_e": 1.22, "guest_Hirshfeld_moment_muB": 0.0}, "PBEsol": {"guest_Hirshfeld_moment_muB": 0.0}, "RPBE": {"guest_Hirshfeld_moment_muB": 0.0}}], "at_the_interface": [{"form": "in place of Al, 1.2 Å from the plane", "such_places_per_nm2": 2.59, "r²SCAN": {"site_without_the_guest": {"neighbours": "3 Si at a mean 3.11 Å, 6 Al at a mean 2.89 Å, 3 Sc at a mean 2.91 Å and 1 C at a mean 3.12 Å", "Voronoi_volume_A3": 17.8}, "guest_off_that_site_A": 0.54, "guest_to_neighbours_A": {"C": [2.54], "Si": [2.68, 2.8, 2.82], "Al": [2.77, 2.96, 3.01, 3.07, 3.16, 3.28], "Sc": [2.99, 3.04, 3.28]}, "guest_Voronoi_volume_A3": 18.0, "largest_move_of_the_host_A": 0.24, "guest_Bader_charge_e": 1.3, "guest_Hirshfeld_moment_muB": 0.0, "segregation_energy_eV": -1.88}, "PBEsol": {"guest_Hirshfeld_moment_muB": 0.0}, "RPBE": {"guest_Hirshfeld_moment_muB": 0.0}}, {"form": "in place of Al, 1.2 Å from the plane (the roomiest site)", "such_places_per_nm2": 2.59, "r²SCAN": {"site_without_the_guest": {"neighbours": "3 Si at a mean 3.13 Å, 3 Sc at a mean 2.90 Å, 6 Al at a mean 2.90 Å and 4 C at a mean 3.80 Å", "Voronoi_volume_A3": 17.9}, "guest_off_that_site_A": 0.42, "guest_to_neighbours_A": {"Si": [2.68, 2.93, 3.02], "Al": [2.86, 2.93, 2.99, 3.05, 3.09, 3.12], "Sc": [3.0, 3.0, 3.22], "C": [3.16, 3.29, 3.52]}, "guest_Voronoi_volume_A3": 18.5, "largest_move_of_the_host_A": 0.3, "guest_Bader_charge_e": 1.33, "guest_Hirshfeld_moment_muB": 0.0, "segregation_energy_eV": -0.76}}, {"form": "in place of Al, 3.6 Å from the plane", "such_places_per_nm2": 2.59, "r²SCAN": {"site_without_the_guest": {"neighbours": "8 Al at a mean 2.89 Å and 4 Sc at a mean 2.93 Å", "Voronoi_volume_A3": 17.3}, "guest_to_neighbours_A": {"Al": [2.82, 2.86, 2.86, 2.87, 2.93, 2.98, 3.0, 3.04], "Sc": [2.97, 3.01, 3.05, 3.1]}, "guest_Voronoi_volume_A3": 18.1, "largest_move_of_the_host_A": 0.16, "guest_Bader_charge_e": 1.23, "guest_Hirshfeld_moment_muB": 0.0, "segregation_energy_eV": -0.42}}, {"form": "in place of Al, 3.6 Å from the plane", "such_places_per_nm2": 2.59, "r²SCAN": {"site_without_the_guest": {"neighbours": "4 Sc at a mean 2.88 Å and 8 Al at a mean 2.90 Å", "Voronoi_volume_A3": 17.1}, "guest_to_neighbours_A": {"Al": [2.87, 2.87, 2.89, 2.92, 2.93, 2.93, 2.93, 2.96], "Sc": [2.93, 2.95, 2.99, 3.03]}, "guest_Voronoi_volume_A3": 17.8, "largest_move_of_the_host_A": 0.16, "guest_Bader_charge_e": 1.2, "guest_Hirshfeld_moment_muB": 0.24, "segregation_energy_eV": -0.28}}, {"form": "in place of Al, 3.6 Å from the plane", "such_places_per_nm2": 2.59, "r²SCAN": {"site_without_the_guest": {"neighbours": "8 Al at a mean 2.90 Å and 4 Sc at a mean 2.90 Å", "Voronoi_volume_A3": 17.2}, "guest_to_neighbours_A": {"Al": [2.82, 2.87, 2.87, 2.9, 2.9, 2.98, 2.99, 3.03], "Sc": [2.97, 2.98, 3.02, 3.07]}, "guest_Voronoi_volume_A3": 18.1, "largest_move_of_the_host_A": 0.17, "guest_Bader_charge_e": 1.21, "guest_Hirshfeld_moment_muB": 0.0, "segregation_energy_eV": -0.19}}, {"form": "in place of Al, 3.7 Å from the plane (the tightest site)", "such_places_per_nm2": 2.59, "r²SCAN": {"site_without_the_guest": {"neighbours": "4 Sc at a mean 2.84 Å and 8 Al at a mean 2.91 Å", "Voronoi_volume_A3": 16.9}, "guest_to_neighbours_A": {"Sc": [2.75, 2.94, 2.96, 2.99], "Al": [2.87, 2.92, 2.92, 2.92, 2.93, 2.94, 2.96, 2.96]}, "guest_Voronoi_volume_A3": 17.6, "largest_move_of_the_host_A": 0.12, "guest_Bader_charge_e": 1.19, "guest_Hirshfeld_moment_muB": 0.0, "segregation_energy_eV": -0.12}}], "lowest_form": {"segregation_energy_eV": {"r²SCAN": -1.88, "PBEsol": -1.77, "RPBE": -1.61}, "agreement": "The methods agree on the sign. In r²SCAN, PBEsol and RPBE the interface binds the guest. They span 0.27 eV, or 14% of the largest."}, "cohesion": {"method": "The cell is parted between its two materials by 13 Å of vacuum, with a dipole correction, and relaxed. The change in the work of separation is the guest's energy on the faces less that in its lowest form at the interface (Rice and Wang's measure), so a positive one strengthens it and a negative one embrittles it. This is ideal brittle parting, with no plasticity, and it matters only as far as the guest gathers there. r²SCAN relaxed 2 of the potential's forms on the faces. The two materials stay joined at the cell's second interface.", "lab_check": "This sort missed its lab check, of the sign of a guest's effect on adhesion. With the guest in the lowest form that counted on either face, r²SCAN (in some cases r²SCAN+rVV10) had the right sign in 12 of 13 cases where it lowers a measured adhesion, and in 6 of 11 where it raises one (3 of 11 before we found values on oxides' faces unsound, and stopped counting them). With the guest kept on the wire's face those were 9 of 13 and 9 of 11. Most of the measurements are loose, and a bare face can be far more reactive than a real one.", "doubts": ["Some of these results are doubtful; see the notes after them."], "with_the_guest_on_the_face_of_the_wire": {"form": "in place of Al, 0.3 Å beyond the outermost plane of the face of Al3Sc", "r²SCAN": {"site_without_the_guest": {"neighbours": "6 Al at a mean 2.91 Å and 3 Sc at a mean 2.94 Å"}, "guest_off_that_site_A": 0.32, "guest_to_neighbours_A": {"Al": [2.97, 2.98, 3.01, 3.01, 3.19, 3.19], "Sc": [3.0, 3.0, 3.27]}, "largest_move_of_the_host_A": 0.15, "guest_Bader_charge_e": 1.14, "guest_Hirshfeld_moment_muB": 0.49, "change_in_work_function_eV": -0.24, "segregation_energy_eV": -0.66}, "PBEsol": {"guest_Hirshfeld_moment_muB": 0.0}, "RPBE": {"guest_Hirshfeld_moment_muB": 0.05}, "change_in_work_of_separation_eV_per_guest": {"r²SCAN": 1.21, "PBEsol": 1.29, "RPBE": 1.18}, "at_this_coverage": {"r²SCAN": {"J_m2": 0.17, "percent_of_the_clean_work": 6.9}}, "agreement": "The methods agree on the sign. In r²SCAN, PBEsol and RPBE it raises the work of this parting, which isn't the easiest. They span 0.11 eV, or 9% of the largest."}, "with_the_guest_on_the_face_of_the_other_material": {"form": "1.8 Å beyond the outermost plane of the face of SiC, with one Al site left empty on the other face", "r²SCAN": {"site_without_the_guest": {"neighbours": "6 Al at a mean 2.91 Å and 3 Sc at a mean 2.94 Å"}, "guest_to_neighbours_A": {"C": [2.41], "Si": [2.59, 2.59, 2.59]}, "largest_move_of_the_host_A": 0.21, "guest_Bader_charge_e": 1.4, "guest_Hirshfeld_moment_muB": 0.08, "change_in_work_function_eV": -1.22, "segregation_energy_eV": -1.08}, "PBEsol": {"guest_Hirshfeld_moment_muB": 0.11}, "RPBE": {"guest_Hirshfeld_moment_muB": 0.01}, "change_in_work_of_separation_eV_per_guest": {"r²SCAN": 0.8}, "at_this_coverage": {"r²SCAN": {"J_m2": 0.11, "percent_of_the_clean_work": 4.6}}}, "notes_on_the_results": {"doubts": ["In r²SCAN, PBEsol and RPBE, on the faces, the cell without the guest is magnetic, and the guest can change its moments.", "The clean Al3Sc parts more easily within itself, so this isn't where the joint would break, and its own atoms may also gain by staying on the other face."]}}, "structure": {"about": "The lowest form at the interface, relaxed in r²SCAN, in Å, from the guest outwards. The interface is normal to z.", "cell": [[11.558, 0.0, 0.0], [-5.779, 10.01, 0.0], [-5.779, 3.337, 24.418]], "atoms": "Sc 0.00 0.00 0.00; C 0.07 0.16 2.54; Si -1.33 -1.15 2.03; Al 2.72 -0.05 -0.49; Si 1.93 -0.34 2.00; Si -0.37 1.98 1.97; Al -1.59 2.44 -0.54; Sc 1.26 2.69 -0.36; Al -2.98 0.00 -0.44; Sc -1.54 -2.60 -0.38; Al 1.31 -2.73 -0.51; Al -0.17 1.58 -2.73; Sc 1.28 -0.96 -2.87; Al -1.59 -0.87 -2.73; C -0.86 -2.93 2.60; Si 0.95 -3.36 2.00; C -3.06 -0.61 2.66; C 2.30 -2.12 2.65; Si -3.45 1.18 1.99; Al 2.66 1.63 -2.80; C -2.14 2.49 2.60; C 1.01 3.23 2.54; C 3.26 0.93 2.63; Si 2.85 2.70 1.98; Al -0.18 -3.42 -2.82; Al -3.06 1.62 -2.82; Si 0.08 0.16 4.47; Al 4.08 2.46 -0.48; Sc 4.15 -2.54 -0.74; Al 4.13 -0.87 -2.93; Sc -4.54 2.37 -0.43; Si -2.21 -4.24 2.00; Al 1.28 4.15 -2.83; Si -4.38 -1.92 2.02; Si 4.08 -2.64 1.95; Al 2.71 -3.44 -2.92; Sc -1.58 4.13 -2.88; Al -3.04 -3.35 -2.80; C 0.52 -1.62 5.10; Al 1.24 0.77 -5.20; Sc -4.53 -0.84 -2.85; C -1.68 0.69 5.11; Si -2.61 4.32 2.00; Si 0.49 5.03 1.99; Si -0.83 -2.91 4.51; Si 5.04 0.41 2.00; Sc -1.63 0.76 -5.16; Al 5.45 -0.02 -0.50; C 1.42 1.45 5.09; Al -0.19 -1.75 -5.20; Si -3.04 -0.59 4.54; Si 2.31 -2.13 4.52; Si -2.12 2.49 4.51; Si 1.00 3.24 4.48; Si 3.23 0.94 4.52; Al -2.96 4.90 -0.45; C -3.95 -3.72 2.64; C -5.22 1.75 2.58; Al -0.18 3.26 -5.21; Al 2.69 -1.74 -5.26; C 5.44 -1.37 2.66; C -2.60 -2.39 5.12; Al -3.06 -1.73 -5.21; C 3.64 -0.85 5.13; C -0.78 3.77 5.11; Al -4.50 4.07 -2.81; Sc 4.13 0.79 -5.20; Al 2.70 3.28 -5.22; Al -5.99 1.62 -2.83; Sc 1.25 -4.26 -5.21; C 4.52 -4.46 2.65; Al -3.07 3.25 -5.22; Al -1.63 -4.24 -5.22; Al -4.52 0.77 -5.22; Si -5.69 3.59 1.99; C 2.77 -3.92 5.13; C -4.80 -0.05 5.13; Si -3.93 -3.68 4.52; C -4.38 4.85 2.63; C -3.89 3.02 5.11; Si -5.23 1.74 4.50; Al 5.62 -3.36 -2.93; Si 5.42 -1.36 4.53; C 2.31 4.53 5.10; Si 0.53 -1.62 7.01; Si -1.68 0.70 7.02; Si -1.24 5.57 4.52; Si 1.43 1.47 7.00; Al 7.03 -2.41 -0.45; Al 5.66 -4.88 -0.52; Al -0.20 -0.07 -7.57; Al -5.88 4.85 -0.49; C -1.23 -1.09 7.63; Si -2.57 -2.38 7.02; C 1.86 -0.34 7.62; Al 5.60 -1.72 -5.26; C -0.35 1.99 7.63; Si -4.35 4.83 4.52; Al 4.15 -4.24 -5.26; Si 3.65 -0.85 7.02; Si -0.77 3.78 7.01; Al 2.70 -0.07 -7.59; Sc 1.25 2.43 -7.61; Al 1.24 -2.58 -7.58; Al -1.66 2.40 -7.57; Al -3.08 -0.10 -7.57; Sc -1.63 -2.60 -7.61; C 1.00 -3.42 7.61; C 5.86 -3.15 5.14; C -3.45 1.21 7.63; Si 2.77 -3.92 7.02; Si -4.81 -0.05 7.02; C 2.75 2.75 7.59; Si -3.90 3.01 7.01; Al -5.97 3.26 -5.23; C -7.46 4.02 2.63; Sc -7.41 4.11 -2.88; C -7.01 2.24 5.11; Al 4.13 2.41 -7.59; C -4.36 -1.84 7.62; Sc 4.13 -2.59 -7.63; C 4.10 -2.63 7.65; C -2.54 4.30 7.62; Al -0.20 -5.09 -7.59; C 0.55 5.08 7.61; Sc -4.55 2.41 -7.62; Al 5.59 -0.09 -7.59; Al 2.67 -5.09 -7.59; C -6.14 5.32 5.12; Si -7.46 4.03 4.52; Si -1.20 -1.10 9.54; Si 5.87 -3.14 7.02; Si 1.89 -0.28 9.51; Sc 7.06 -4.23 -5.20; Si -0.34 2.03 9.54; Al 8.55 -4.94 -0.48; Al -0.24 1.61 -9.92; C -6.59 0.44 7.61; Al -1.61 -0.94 -9.92; Sc 1.28 -0.86 -9.98; C -5.67 3.52 7.59; Si 1.00 -3.43 9.50; Si -7.02 2.24 7.00; C 0.13 0.24 10.19; Si -3.48 1.20 9.54; Al 2.71 1.61 -9.98; Al -3.13 1.52 -9.92; C -0.72 -2.91 10.08; Al -0.19 -3.42 -9.99; Si -4.31 -1.88 9.51; C 3.18 0.99 10.08; C -2.98 -0.61 10.19; C 0.98 3.34 10.08; Al 7.03 -2.60 -7.59; C 2.33 -2.16 10.19; Al 5.57 -5.10 -7.58; C -2.16 2.50 10.19; Si -6.12 5.32 7.01; Si 4.11 -2.63 9.55; Si -2.60 4.29 9.51; Al 4.15 -0.90 -9.92; Si 0.57 5.10 9.50; Al 2.63 -3.44 -9.92; C -5.28 1.70 10.08; Al 5.57 1.53 -9.99; Si -6.60 0.46 9.50; Si -5.71 3.51 9.49; Al 1.18 -5.93 -9.98; C -1.19 5.61 10.19; Al 5.59 -3.49 -9.92; C -4.34 4.77 10.08; C -6.16 -1.32 10.19; Sc 1.14 -1.00 12.10; Sc 7.06 -1.02 -9.98; Al -0.23 1.34 12.20; Sc 4.03 -5.94 -9.98; Sc -1.67 0.71 -12.21; Al -1.85 -0.85 12.20; C -7.90 5.84 7.59; Si -9.24 4.55 7.00; Al 8.47 -5.09 -7.59; Al 2.92 1.39 12.11; Al -0.49 -3.35 12.08; Al -2.93 1.65 12.20; Al 1.25 3.77 12.08; Al 2.62 -3.31 12.09; Sc -1.60 4.00 12.10; Al 4.26 -1.00 12.09; Sc -4.56 -0.87 12.10; C -7.45 4.05 10.01; Si -8.79 2.81 9.49; Al -5.79 1.72 12.08; Al 8.48 -3.49 -9.98; Al 6.98 -5.94 -9.99; Si -7.86 5.82 9.49; Al -4.56 4.35 12.11; Al -0.34 6.44 12.09; Sc 9.90 -5.95 -9.95; C -9.63 6.38 10.08; Al -9.16 6.40 12.11"}, "run_times": ["relaxations with the learned potential PET-MAD, which propose the guest's sites, 3 runs (108 to 200 atoms): 72 to 239 s each on 16 vCPUs (AMD EPYC, Intel Xeon).", "r²SCAN relaxation, 10 runs (108 to 200 atoms): 45 to 268 s each on 8 vCPUs (AMD EPYC, Intel Xeon).", "r²SCAN single point, with a search for lower electronic states, in the DFT code, 2 runs (108 atoms): 245 to 722 s each on 8 vCPUs (AMD EPYC).", "PBEsol stresses of the perfect crystal, for its lattice, in the DFT code (4 atoms): 5 s on 16 vCPUs (AMD EPYC).", "PBEsol single point, with a search for lower electronic states, in the DFT code, 2 runs (108 atoms): 123 to 174 s each on 8 vCPUs (AMD EPYC).", "RPBE stresses of the perfect crystal, for its lattice, in the DFT code (4 atoms): 5 s on 16 vCPUs (AMD EPYC).", "RPBE single point, with a search for lower electronic states, in the DFT code, 2 runs (108 atoms): 108 to 206 s each on 8 vCPUs (AMD EPYC).", "r²SCAN single point, with a search for lower electronic states, in the DFT code, 10 runs (200 atoms): 25 to 62 s each on one H200.", "r²SCAN single point, with a search for lower electronic states, in the DFT code, 3 runs (200 atoms): 497 to 671 s each on 16 vCPUs (AMD EPYC, Intel Xeon).", "PBEsol single point, with a search for lower electronic states, in the DFT code, 5 runs (200 atoms): 20 to 46 s each on one H200.", "RPBE single point, with a search for lower electronic states, in the DFT code, 5 runs (200 atoms): 20 to 56 s each on one H200.", "r²SCAN relaxation, in which at least one calculation stopped for want of memory, 7 runs: 302 to 735 s each on 8 vCPUs (AMD EPYC, Intel Xeon).", "r²SCAN relaxation, 7 runs (200 atoms): 13 to 20 s each on one H200."]}